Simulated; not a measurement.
{"formula": "Y2CrS4", "space_group": "Pca2_1", "property": "band gap", "method": {"name": "HSE06, without phonons or spin–orbit coupling", "program": "dft", "known_error": "In our tests on 44 magnetic insulators of 3d metals, HSE06 missed the measured gap, mostly an edge of absorption, by 0.7 eV on average, and was usually too wide."}, "notes": ["HSE06 can open a false gap in a magnetic chalcogenide, pnictide or intermetallic compound of V, Cr, Fe, Co or Ni that is really a metal, or make a real gap far too wide: in one of our tests three times the measured one.", "The remaining notes are on the crystal's structure and ground state.", "r²SCAN can choose the wrong magnetic order, or give one to a crystal that really has none.", "r²SCAN puts the magnetic metals Cr, Fe and Co too low in energy beside many of their compounds, so this crystal's energy above the hull may be too high."], "values": {"band_gap_eV": 1.32, "gap_type": "direct", "valence_top_at": "Γ", "conduction_bottom_at": "Γ", "least_direct_gap_eV": 1.32}, "structure": {"cell": {"a": 12.625, "b": 7.542, "c": 12.552}, "sites": [["Y", "4a", 0.1083, 0.112, 0], ["Y", "4a", 0.1277, 0.6136, 0.3606], ["Y", "4a", 0.1359, 0.3628, 0.6917], ["Y", "4a", 0.135, 0.863, 0.6953], ["Cr", "4a", 0.1113, 0.6124, 0.9922], ["Cr", "4a", 0.127, 0.1148, 0.3643], ["S", "4a", 0.0083, 0.1145, 0.8078], ["S", "4a", 0.0265, 0.6129, 0.5548], ["S", "4a", 0.0288, 0.6155, 0.8173], ["S", "4a", 0.0524, 0.1149, 0.5466], ["S", "4a", 0.2086, 0.1115, 0.189], ["S", "4a", 0.2108, 0.6137, 0.1623], ["S", "4a", 0.2251, 0.8505, 0.9157], ["S", "4a", 0.2408, 0.3476, 0.9084]], "relaxed_in": "r²SCAN", "starting_structure": "a calculated one from the Materials Project"}, "ground_state": {"method": "r²SCAN", "program": "dft", "energy_above_hull_meV_per_atom": 28, "band_gap_eV": 0.37, "magnetic_order": "antiferromagnetic"}, "run_times": {"this_property": ["HSE06 single point with band energies (56 atoms, 4 k-points, bands at 6 k-points, spin-polarised): 4.2 min on 32 vCPUs (AMD EPYC)."]}}